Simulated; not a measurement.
{"formula": "SrMoO4", "space_group": "I4_1/a", "property": "the formation energy and the cohesive energy", "method": {"name": "the RPA on formation and cohesion, starting from the crystal as relaxed in r²SCAN", "program": "VASP 6.6.1", "as_run": ["VASP calculated the energy by the RPA, with exact exchange, on r²SCAN's orbitals, for the structure that r²SCAN relaxed, and moved no atom."], "by_quantity": ["formation energy, cohesive energy: RPA"], "in_general": "Exact exchange plus correlation in the random-phase approximation (RPA), on r²SCAN's orbitals, for the relaxed crystal, its elements and most free atoms, without vibrations. It takes metals and magnets. In our tests it missed 41 measured formation enthalpies by 0.05 eV per atom on average, and r²SCAN by 0.07. Twelve light insulators' cohesive energies were 0.1 to 0.4 eV per atom below the measurements in Goldzak et al. (2022). VASP gives the exchange and correlation energies. In a second check, our DFT code repeats them for the crystal and most elements, but no free atom. Our own scripts combine and extrapolate runs with several cutoffs, k-meshes, boxes and frozen cores.", "caveats": ["In our tests the RPA bound most nonmagnetic oxides and fluorides too weakly, usually by under 0.1 eV per atom, and at worst by about 0.2.", "The error is judged from the changes with the k-mesh and from tests against a second program. The cohesive energy's error also has an allowance for the free atoms, which is largest, and partly a guess, for an open d shell. Both errors leave out the RPA's own error.", "The RPA's orbitals, r²SCAN's and not PBEsol's, were chosen here partly because they matched measured energies and volumes slightly better, in tests that may have included this crystal."]}, "notes": ["VASP calculated the energy by the RPA, with exact exchange, on r²SCAN's orbitals, for the structure that r²SCAN relaxed, and moved no atom.", "The error is judged from the changes with the k-mesh and from tests against a second program. The cohesive energy's error also has an allowance for the free atoms, which is largest, and partly a guess, for an open d shell. Both errors leave out the RPA's own error. Between two forms of one formula the elements cancel, which usually leaves an error of 0.01 to 0.025 eV per atom. The calculations went as far as 27 k-points for SrMoO₄."], "structure": {"origin_choice": 2, "cell": {"a": 5.411, "c": 11.987}, "sites": [["Sr", "4a", 0, 0.25, 0.125], ["Mo", "4b", 0, 0.25, 0.625], ["O", "16f", 0.138, 0.0137, 0.7065]], "relaxed_in": "r²SCAN", "starting_structure": "a measured one from the Crystallography Open Database"}, "values": {"formation_energy_by_the_RPA_in_eV_per_atom": -2.65, "cohesive_energy_by_the_RPA_in_eV_per_atom": 5.6}, "notes_on_the_results": {"notes": ["Formation energy by the RPA: −2.65 ± 0.03 eV per atom, from fcc Sr (space group Fm-3m), bcc Mo (space group Im-3m) and O₂ molecules, whose energies were found beforehand. Solid Sr and Mo are as r²SCAN+rVV10 relaxed them.", "r²SCAN itself gives a formation energy of −2.772 eV per atom. In our tests the RPA bound most nonmagnetic oxides and fluorides too weakly, usually by under 0.1 eV per atom, and at worst by about 0.2.", "Cohesive energy by the RPA: 5.60 ± 0.05 eV per atom, from free atoms, without zero-point motion. For comparison, it gives 1.53 for fcc Sr, 6.34 for bcc Mo and 2.46 for O₂ molecules, in eV per atom.", "r²SCAN itself gives a cohesive energy of 5.90 eV per atom. On the same structure as the RPA, exact exchange alone gives 2.7 eV per atom."], "on_the_method": {"uncertainty_of_the_calculation": {"formation energy": "0.03 eV per atom", "cohesive energy": "0.05 eV per atom"}}}, "run_times": {"this_calculation": ["Choice of k-meshes: 1 s on 4 vCPUs (AMD EPYC).", "VASP, r²SCAN ground state, 4 runs (12 atoms): from 27 s (4 k-points) to 72 s (6×6×6 k-mesh) on 16 vCPUs, summing to 2.8 min.", "VASP, RPA@r²SCAN total energy with its ground state (12 atoms, 4 k-points, 540 eV cutoff, all bands, 360 eV response cutoff): 31 min on 32 vCPUs (AMD EPYC).", "VASP, RPA@r²SCAN total energy at reduced cutoffs with its ground state (12 atoms, 4 k-points, 400 eV cutoff, bands to 220 eV, 150 eV response cutoff): 3.3 min on 16 vCPUs (Intel Xeon).", "VASP, RPA@r²SCAN total energy at reduced cutoffs with its ground state, 2 runs (12 atoms, 400 eV cutoff, bands to 220 eV, 150 eV response cutoff): 9.9 min (3×3×3 k-mesh) and 11 min (16 k-points) on 32 vCPUs (AMD EPYC).", "Together these used 30 vCPU-hours."]}}